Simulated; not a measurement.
{"formula": "Rb2PtCl6", "space_group": "Fm-3m", "property": "Seebeck coefficient against doping and temperature", "of": {"carriers": "holes"}, "method": {"name": "Boltzmann equation at a constant relaxation time, on r²SCAN's bands with spin–orbit coupling and without rVV10", "program": "The DFT code and BoltzTraP2 26.3.1", "known_error": "In our only tests with gaps over 1 eV in r²SCAN, on three oxides and TiCoSb, whose gaps reach 2.2 eV, it fell short of all 14 measured coefficients, typically by a third."}, "notes": ["BoltzTraP2 interpolated the bands from 32 k-points that symmetry leaves distinct, and misses further points near the edges by about 1 meV.", "Each mass is that of one parabolic band with as many holes and the same conductivity or Seebeck coefficient.", "While one sign of carrier conducts, the coefficient depends on how the relaxation time changes with energy, and not on its length. The second set of values has scattering in proportion to the density of states, which in doped crystals missed measurements by more, nearly always falling short, and sometimes had the wrong sign.", "The highest power factor is sought among the dopings of 10¹⁷ to 10²¹ per cm³ that give the coefficient the carriers' own sign, and leave the Fermi level within 0.5 eV of the gap.", "Doping only moves the Fermi level in the static crystal's bands, which is crude at 10²¹ per cm³. Phonon drag and polarons are left out, and whether the crystal can be so doped or so heated isn't calculated.", "The remaining notes are on the crystal's structure and ground state.", "In our tests on compounds of Rh, Ir, Pd, Pt or Au with oxygen or a halogen, the gap in r²SCAN+rVV10 was typically 30 to 50% narrower than HSE06's, which may itself be too wide.", "With spin–orbit coupling a gap in r²SCAN+rVV10 is usually too narrow, so it needn't be nearer the real one than the gap without."], "structure": {"cell": {"a": 9.824}, "sites": [["Rb", "8c", 0.25, 0.25, 0.25], ["Pt", "4a", 0, 0, 0], ["Cl", "24e", 0.2374, 0, 0]], "relaxed_in": "r²SCAN+rVV10", "starting_structure": "a measured one from the Crystallography Open Database"}, "values": {"net_doping_per_cm3": [1e+18, 1e+19, 1e+20, 1e+21], "seebeck_coefficient_microvolt_per_K": {"300 K": [733, 535, 337, 143], "600 K": [774, 576, 377, 174], "900 K": [792, 594, 395, 192]}, "seebeck_coefficient_with_scattering_by_density_of_states_microvolt_per_K": {"300 K": [700, 502, 307, 134], "600 K": [775, 577, 379, 184], "900 K": [800, 603, 404, 204]}, "conductivity_over_relaxation_time_1e18_per_ohm_m_s": {"300 K": [0.0068, 0.068, 0.67, 6.1], "600 K": [0.0052, 0.052, 0.52, 4.8], "900 K": [0.0042, 0.042, 0.42, 3.9]}, "fermi_level_below_the_valence_band_top_eV": {"300 K": [-0.16, -0.1, -0.04, 0.03], "600 K": [-0.37, -0.26, -0.13, 0.0], "900 K": [-0.6, -0.42, -0.24, -0.05]}, "conductivity_mass_in_electron_masses": {"300 K": [4.2, 4.2, 4.2, 4.6], "600 K": [5.4, 5.4, 5.4, 5.9], "900 K": [6.7, 6.7, 6.8, 7.3]}, "seebeck_mass_in_electron_masses": {"300 K": [6.4, 6.4, 6.4, 5.7], "600 K": [4.4, 4.4, 4.3, 3.8], "900 K": [3.4, 3.4, 3.3, 3.0]}, "highest_power_factor_over_relaxation_time_1e10_W_per_m_K2_s": {"300 K": 13, "600 K": 15, "900 K": 14}, "doping_at_that_power_factor_per_cm3": {"300 K": 7e+20, "600 K": 8e+20, "900 K": 9e+20}, "seebeck_coefficient_at_that_power_factor_microvolt_per_K": {"300 K": 178, "600 K": 195, "900 K": 199}, "gap_of_these_bands_eV": 1.91}, "ground_state": {"method": "r²SCAN+rVV10", "program": "dft", "energy_above_hull_meV_per_atom": 0, "magnetic_order": "none"}, "notes_on_the_results": {"notes": ["The bands have a gap of 1.91 eV, against a gap of 2.05 eV without spin–orbit coupling.", "Within 0.3 eV of their top, the valence bands have maxima at X (3 valleys). Valleys with a barrier of under 15 meV between them count as one."]}, "run_times": {"this_property": ["r²SCAN single point, 2 runs (9 atoms): 5 s (4×4×4 k-mesh) and 9 s (6×6×6 k-mesh) on 4 vCPUs (AMD EPYC).", "r²SCAN single point with band energies, 2 runs (9 atoms, 4×4×4 k-mesh): 6 s (bands at 3 k-points) and 9 s (bands at 20 k-points) on 4 vCPUs (AMD EPYC).", "r²SCAN+SOC single point with band energies, 2 runs (9 atoms, 4×4×4 k-mesh): 9 s (bands at 16 k-points) and 11 s (bands at 40 k-points) on 16 vCPUs (AMD EPYC).", "BoltzTraP2, band interpolation and Boltzmann transport (9 atoms, 11 bands, 32 irreducible k-points): 4 s on 4 vCPUs (AMD EPYC).", "BoltzTraP2, band interpolation and search for valleys (9 atoms, 11 bands, 32 irreducible k-points): 2 s on 4 vCPUs (AMD EPYC).", "Together these used 7.7 vCPU-minutes."]}}